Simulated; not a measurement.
{"material": "amorphous Ge₂₂Sb₁₂Se₆₆", "family": "selector and phase-change alloys", "design": {"base": "Se", "second": "Sb", "second_percent": 12, "third": "Ge", "third_percent": 22, "fourth": null, "fourth_percent": 0}, "nominal_atomic_percent": {"Ge": 22.0, "Sb": 12.0, "Se": 66.0}, "method": "One cell of this glass, which learned potentials quenched from the melt and DFT then relaxed. One cell's values scatter about the glass's. The melts were cooled under a load, which was chosen to bring six trial glasses near their measured densities. So fast a quench leaves more disorder than a real glass has, and the composition may really crystallise or unmix. VASP then calculated the cells in r²SCAN+rVV10 at one k-point, without spin. A cell counts as relaxed if no force is over 0.15 eV/Å. A learned potential proposes how the ions follow a strain or a field, and directions in which it slides are pinned. That can leave one cell's modulus a fifth too high. The moduli are Voigt's averages, an upper bound. Neighbours are counted within 0.4 Å of the sum of their covalent radii but not across four-membered rings, and their means are over the atoms. The mean bond length averages each kind of bond's median. The formation energy is from the elements' crystals and molecules, whose runs had their own cutoff and k-meshes, with no correction. The electrons' responses are plain r²SCAN's. The spectrum is of independent electrons on a finer mesh, with the empty bands raised by HSE06's shift. Tauc's line is fitted where α is 100,000 to 400,000 per cm. The index is at 1550 nm, from that spectrum alone. The index leaves out the defects' absorption, below the Tauc gap or under 0.25 eV in r²SCAN. A nearly gapless cell's index can be a fifth from the others'.", "check_against_measurements": {"summary": "Against measurements on chalcogenide films and glasses, this method's mean error, and its root-mean-square error in a change, were: density 3% low and 4% (32 cases, and 1 with no value); Young's modulus 14% low and 20% (32 cases); index 7% high and 11% (18 cases); dielectric constant κ 4% high and 24% (8 cases, and 2 with no value); Tauc gap 22% low and 29% (27 cases). Over amorphous materials of all sorts, they were 1% high and 2% for 50 bond lengths, and 1% high and 13% for 53 coordination numbers. Between like materials the Tauc gap did no better than predicting no change. There were too few cases to judge dielectric constant κ. No formation energy or thermal conductivity was compared.", "properties": {"density": {"bar": "met", "least_change_taken_as_resolved": "10%"}, "Young's modulus": {"bar": "missed, with an error in a change of 20%, against a bar of 13% and 44% for predicting no change", "least_change_taken_as_resolved": "22%"}, "refractive index": {"bar": "missed, with an error in a change of 11%, against a bar of 3.5% and 22% for predicting no change", "least_change_taken_as_resolved": "13%"}, "mean bond length": {"bar": "missed, with an error in a change of 2.7% among films, against a bar of 2% and 22% for predicting no change", "least_change_taken_as_resolved": "4%"}, "mean coordination number": {"bar": "missed, with an error in a change of 13% (15% among films), against a bar of 10% and 69% for predicting no change", "least_change_taken_as_resolved": "17%"}}, "failed": {"Tauc gap, between like materials": "an error in a change of 29%, against a bar of 9% and 24% for predicting no change"}}, "atoms_in_the_cell": {"Ge": 22, "Sb": 12, "Se": 66}, "density_g_per_cm3": 4.511, "mean_coordination": 2.58, "mean_bond_length_angstrom": 2.455, "formation_energy_ev_per_atom": -0.202, "static_dielectric_constant": 12.701, "refractive_index": 2.67, "tauc_gap_ev": 1.63, "electronic_dielectric_constant": 6.954, "hse06_gap_between_levels_at_gamma_ev": 1.331, "failures": ["It gave no elastic constants. They came out unstable, which this method's noise can cause."], "structure_from_the_learned_potential": {"cubic_cell_side_angstrom": 14.462, "positions_angstrom": {"Ge": [[11.863, 3.519, 0.683], [3.123, 10.227, 13.754], [12.895, 13.439, 5.62], [11.775, 13.964, 8.322], [7.002, 8.941, 10.422], [0.379, 4.101, 11.217], [10.048, 6.722, 1.142], [12.486, 12.37, 11.484], [0.138, 7.167, 7.129], [11.838, 7.667, 6.063], [3.546, 8.79, 2.591], [13.99, 11.118, 13.695], [7.905, 0.249, 13.288], [7.283, 10.161, 7.078], [5.613, 4.029, 3.507], [8.39, 3.635, 5.775], [3.361, 0.762, 7.948], [3.195, 9.45, 10.749], [8.895, 7.068, 7.977], [14.379, 3.112, 2.996], [7.69, 7.483, 13.719], [7.509, 13.253, 1.487]], "Sb": [[2.198, 4.903, 4.474], [3.723, 3.091, 10.588], [10.986, 4.264, 11.478], [0.072, 9.326, 2.072], [6.406, 3.906, 0.222], [7.103, 2.144, 9.201], [3.683, 8.997, 6.02], [9.098, 0.073, 5.409], [2.173, 12.716, 6.209], [9.691, 11.186, 13.078], [2.315, 4.113, 14.315], [6.975, 10.862, 3.762]], "Se": [[9.49, 4.8, 7.607], [7.777, 10.856, 9.282], [11.816, 3.002, 9.401], [7.571, 2.272, 12.244], [2.368, 5.355, 10.94], [7.853, 7.535, 1.621], [0.379, 13.273, 4.345], [9.157, 0.388, 0.859], [0.536, 3.003, 5.265], [1.819, 7.523, 1.551], [12.261, 12.763, 13.895], [2.568, 2.96, 8.165], [11.112, 13.302, 4.106], [8.605, 11.175, 1.687], [8.333, 6.992, 10.277], [1.457, 11.445, 0.669], [12.31, 0.049, 10.562], [4.874, 8.203, 9.649], [13.149, 5.692, 11.783], [8.921, 13.227, 11.711], [11.475, 2.342, 13.16], [10.06, 7.156, 13.277], [7.211, 9.701, 12.713], [10.183, 2.404, 4.894], [6.216, 2.105, 2.403], [12.895, 0.986, 6.873], [0.817, 2.486, 12.892], [13.546, 5.343, 2.902], [3.743, 0.236, 5.676], [10.197, 7.732, 4.362], [4.374, 2.708, 13.572], [1.652, 9.849, 8.917], [6.278, 13.35, 3.493], [6.08, 6.136, 12.84], [6.798, 2.031, 6.497], [9.939, 4.441, 1.77], [4.807, 5.436, 1.767], [13.837, 8.858, 5.556], [5.183, 0.349, 9.473], [10.687, 8.628, 7.891], [12.682, 1.762, 2.075], [7.552, 5.247, 4.291], [9.446, 14.136, 8.014], [11.123, 10.499, 10.993], [2.069, 2.711, 2.068], [3.928, 11.439, 11.875], [4.901, 7.631, 4.111], [11.432, 8.256, 2.416], [12.661, 11.917, 7.474], [14.239, 2.992, 9.191], [2.278, 8.321, 12.651], [5.774, 4.339, 9.647], [2.45, 10.313, 4.043], [12.828, 5.647, 6.821], [13.421, 5.35, 0.533], [5.99, 13.598, 14.17], [4.839, 9.872, 0.907], [2.253, 6.233, 6.835], [8.842, 11.119, 5.6], [4.299, 3.824, 5.467], [1.641, 13.697, 8.547], [0.253, 11.548, 11.524], [0.017, 8.192, 9.302], [7.05, 7.812, 6.677], [5.235, 11.15, 6.399], [13.265, 8.939, 14.249]]}}, "structure_relaxed_by_dft": {"cubic_cell_side_angstrom": 14.494, "positions_angstrom": {"Ge": [[11.875, 3.594, 0.698], [3.146, 10.168, 13.774], [12.883, 13.462, 5.646], [11.769, 14.02, 8.356], [7.048, 8.895, 10.449], [0.383, 4.153, 11.214], [10.05, 6.741, 1.179], [12.507, 12.412, 11.478], [0.191, 7.131, 7.213], [11.919, 7.681, 6.071], [3.625, 8.825, 2.557], [14.035, 11.123, 13.681], [7.944, 0.244, 13.31], [7.285, 10.123, 7.115], [5.621, 4.053, 3.484], [8.372, 3.629, 5.772], [3.343, 0.731, 7.982], [3.21, 9.39, 10.771], [8.921, 7.041, 7.968], [14.407, 3.208, 3.017], [7.68, 7.504, 13.745], [7.552, 13.295, 1.517]], "Sb": [[2.213, 4.974, 4.54], [3.724, 3.095, 10.609], [11.004, 4.31, 11.482], [0.146, 9.387, 2.068], [6.415, 3.947, 0.194], [7.103, 2.114, 9.213], [3.548, 9.135, 5.98], [9.056, 0.056, 5.451], [2.067, 12.657, 6.297], [9.731, 11.206, 13.107], [2.316, 4.218, 14.328], [6.967, 10.892, 3.793]], "Se": [[9.555, 4.787, 7.552], [7.834, 10.808, 9.308], [11.854, 2.991, 9.425], [7.542, 2.24, 12.234], [2.394, 5.385, 10.904], [7.845, 7.551, 1.623], [0.333, 13.305, 4.379], [9.21, 0.385, 0.849], [0.591, 3.021, 5.272], [1.886, 7.547, 1.562], [12.295, 12.767, 13.907], [2.596, 2.948, 8.147], [11.082, 13.292, 4.169], [8.651, 11.223, 1.769], [8.337, 6.917, 10.268], [1.464, 11.445, 0.67], [12.273, 0.083, 10.606], [4.904, 8.188, 9.647], [13.164, 5.733, 11.775], [8.979, 13.252, 11.745], [11.452, 2.408, 13.213], [10.055, 7.139, 13.332], [7.257, 9.707, 12.717], [10.159, 2.366, 4.906], [6.201, 2.138, 2.34], [12.899, 0.989, 6.891], [0.834, 2.556, 12.896], [13.594, 5.45, 2.888], [3.707, 0.088, 5.733], [10.292, 7.915, 4.369], [4.349, 2.78, 13.593], [1.651, 9.794, 8.962], [6.267, 13.384, 3.501], [6.025, 6.23, 12.858], [6.779, 2.02, 6.477], [9.998, 4.489, 1.891], [4.814, 5.476, 1.753], [13.949, 8.866, 5.661], [5.184, 0.308, 9.482], [10.704, 8.62, 7.889], [12.73, 1.834, 2.072], [7.554, 5.268, 4.307], [9.439, 14.158, 8.058], [11.158, 10.5, 11.032], [2.054, 2.832, 2.048], [3.924, 11.392, 11.9], [4.85, 7.67, 4.177], [11.473, 8.306, 2.358], [12.677, 11.958, 7.541], [14.279, 3.038, 9.192], [2.284, 8.261, 12.682], [5.811, 4.316, 9.687], [2.575, 10.486, 3.896], [12.89, 5.636, 6.832], [13.458, 5.402, 0.51], [6.051, 13.582, 14.202], [4.913, 9.864, 0.838], [2.319, 6.21, 6.95], [8.818, 11.146, 5.648], [4.305, 3.796, 5.44], [1.612, 13.71, 8.614], [0.26, 11.598, 11.514], [0.007, 8.162, 9.392], [7.075, 7.781, 6.673], [5.229, 11.147, 6.458], [13.347, 8.951, 14.271]]}}, "run_times": ["melt and quench on a learned NEP in LAMMPS, and an anneal on PET-MAD-S 1.6, 6 runs (100 atoms): 985 to 1,060 s each on 4 vCPUs (AMD EPYC).", "r²SCAN+rVV10 relaxation in VASP, 6 runs (100 atoms): 434 to 965 s each on 16 vCPUs (AMD EPYC).", "r²SCAN response to a field in VASP, 3 runs (100 atoms): 1,310 to 2,945 s each on 16 vCPUs (AMD EPYC, Intel Xeon).", "r²SCAN+rVV10 force constants in VASP, 3 runs (100 atoms): 509 to 979 s each on 16 vCPUs (AMD EPYC).", "r²SCAN+rVV10 elastic constants in VASP, 5 runs (100 atoms): 884 to 2,515 s each on 16 vCPUs (AMD EPYC, Intel Xeon).", "HSE06 levels in VASP, 4 runs (100 atoms): 194 to 315 s each on 16 vCPUs (AMD EPYC).", "r²SCAN optical spectrum in VASP, 4 runs (100 atoms): 426 to 662 s each on 16 vCPUs (AMD EPYC, Intel Xeon).", "r²SCAN+rVV10 elastic constants in VASP, with no result: 1,836 s on 16 vCPUs (AMD EPYC).", "r²SCAN response to a field in VASP, with no result: 8,294 s on 16 vCPUs (AMD EPYC)."]}